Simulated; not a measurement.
{"formula": "CaHfO3", "space_group": "Imma", "property": "infrared spectrum", "method": {"name": "r²SCAN, from the harmonic vibrations at Γ and the Born charges", "program": "dft", "known_error": "In our tests of r²SCAN on 200 measured infrared and Raman lines of 41 crystals, half of the frequencies were within 1.6% and nine in ten within 7%, soft ones worst, but no intensity was compared with a measurement."}, "notes": ["By symmetry, the optical modes are 3Ag + 2B1g + 3B2g + 4B3g, seen in Raman spectra alone; 5B1u + 4B2u + 4B3u, seen in infrared spectra alone; and 2Au, seen in neither.", "Only a few kinds of bond are examined in naming a mode's motion, so it may also stretch others.", "The lines are at their harmonic, transverse frequencies. Stability away from Γ wasn't calculated. Intensities are areas, averaged over directions and for a mole of the formula as it's written. A relative one has the largest as 100, and is null where symmetry forbids the line. Brackets give the direction of the field that is absorbed. Only the main shares of the kinetic energy are given.", "The values leave out spin–orbit coupling.", "The remaining notes are on the crystal's structure and ground state.", "The gap in r²SCAN is typically 20 to 30% too narrow, by our tests."], "caution": "Some of these results are doubtful; see the notes after them.", "structure": {"cell": {"a": 5.72, "b": 7.972, "c": 5.645}, "sites": [["Ca", "4e", 0, 0.25, 0.4762], ["Hf", "4a", 0, 0, 0], ["O", "4e", 0, 0.25, 0.887], ["O", "8g", 0.25, 0.0629, 0.25]], "relaxed_in": "r²SCAN", "starting_structure": "a calculated one from the Alexandria database"}, "values": {"infrared_active_lines": 13, "strongest_line_cm-1": 276, "its_intensity_km_per_mol": 934, "total_intensity_km_per_mol": 5492, "highest_polar_longitudinal_frequency_cm-1": 743, "lines": [{"frequency_cm-1": 55, "symmetry": "B3u (∥ a)", "relative_intensity": 35, "raman_active": false, "kinetic_energy": "O 55%, Ca 44%"}, {"frequency_cm-1": 109, "symmetry": "B1g", "relative_intensity": null, "raman_active": true, "kinetic_energy": "O 100%"}, {"frequency_cm-1": 119, "symmetry": "B2g", "relative_intensity": null, "raman_active": true, "kinetic_energy": "Ca 64%, O 36%"}, {"frequency_cm-1": 163, "symmetry": "B2u (∥ b)", "relative_intensity": 22, "raman_active": false, "kinetic_energy": "Hf 66%, O 17%, Ca 17%"}, {"frequency_cm-1": 191, "symmetry": "B1u (∥ c)", "relative_intensity": 14, "raman_active": false, "kinetic_energy": "Hf 87%"}, {"frequency_cm-1": 202, "symmetry": "B3g", "relative_intensity": null, "raman_active": true, "kinetic_energy": "Ca 99%"}, {"frequency_cm-1": 202, "symmetry": "B2u (∥ b)", "relative_intensity": 67, "raman_active": false, "kinetic_energy": "Ca 65%, O 29%"}, {"frequency_cm-1": 211, "symmetry": "Au", "relative_intensity": null, "raman_active": false, "kinetic_energy": "Hf 83%, O 17%"}, {"frequency_cm-1": 215, "symmetry": "B3u (∥ a)", "relative_intensity": 11, "raman_active": false, "kinetic_energy": "O 38%, Ca 38%, Hf 24%"}, {"frequency_cm-1": 226, "symmetry": "B1u (∥ c)", "relative_intensity": 0, "raman_active": false, "kinetic_energy": "Ca 70%, Hf 30%"}, {"frequency_cm-1": 228, "symmetry": "B2g", "relative_intensity": null, "raman_active": true, "kinetic_energy": "O 67%, Ca 33%"}, {"frequency_cm-1": 234, "symmetry": "B3u (∥ a)", "relative_intensity": 70, "raman_active": false, "kinetic_energy": "O 90%"}, {"frequency_cm-1": 234, "symmetry": "Ag", "relative_intensity": null, "raman_active": true, "kinetic_energy": "Ca 95%"}, {"frequency_cm-1": 271, "symmetry": "B2u (∥ b)", "relative_intensity": 54, "raman_active": false, "kinetic_energy": "Hf 61%, O 36%"}, {"frequency_cm-1": 274, "symmetry": "Au", "relative_intensity": null, "raman_active": false, "kinetic_energy": "O 83%, Hf 17%"}, {"frequency_cm-1": 276, "symmetry": "B1u (∥ c)", "relative_intensity": 100, "raman_active": false, "kinetic_energy": "O 78%"}, {"frequency_cm-1": 349, "symmetry": "Ag", "relative_intensity": null, "raman_active": true, "kinetic_energy": "O 95%"}, {"frequency_cm-1": 363, "symmetry": "B1u (∥ c)", "relative_intensity": 29, "raman_active": false, "kinetic_energy": "O 94%"}, {"frequency_cm-1": 413, "symmetry": "B3g", "relative_intensity": null, "raman_active": true, "kinetic_energy": "O 99%"}, {"frequency_cm-1": 416, "symmetry": "B2g", "relative_intensity": null, "raman_active": true, "kinetic_energy": "O 97%"}, {"frequency_cm-1": 458, "symmetry": "Ag", "relative_intensity": null, "raman_active": true, "kinetic_energy": "O 100%"}, {"frequency_cm-1": 500, "symmetry": "B2u (∥ b)", "relative_intensity": 51, "raman_active": false, "kinetic_energy": "O 99%", "motion": "stretches Hf–O"}, {"frequency_cm-1": 535, "symmetry": "B3u (∥ a)", "relative_intensity": 81, "raman_active": false, "kinetic_energy": "O 98%", "motion": "stretches Hf–O"}, {"frequency_cm-1": 576, "symmetry": "B1u (∥ c)", "relative_intensity": 56, "raman_active": false, "kinetic_energy": "O 99%", "motion": "stretches Hf–O"}, {"frequency_cm-1": 576, "symmetry": "B3g", "relative_intensity": null, "raman_active": true, "kinetic_energy": "O 100%", "motion": "stretches Hf–O"}, {"frequency_cm-1": 611, "symmetry": "B1g", "relative_intensity": null, "raman_active": true, "kinetic_energy": "O 100%", "motion": "stretches Hf–O"}, {"frequency_cm-1": 814, "symmetry": "B3g", "relative_intensity": null, "raman_active": true, "kinetic_energy": "O 100%", "motion": "stretches Hf–O"}]}, "ground_state": {"method": "r²SCAN", "program": "dft", "energy_above_hull_meV_per_atom": 25, "magnetic_order": "none"}, "notes_on_the_results": {"notes": ["The second strongest line, at 535 cm⁻¹, is 81% as strong as the strongest, so a small error could make them change places.", "The Born charges, as means over directions and each element's atoms, are 2.44 for Ca, 5.52 for Hf and −2.65 for O. A line's dipole needn't follow from the mean Born charges, since their principal values run from −4.26 to −1.66 for O.", "The remaining notes are on the crystal's structure and ground state.", "The crystal lies 25 meV per atom above another structure of this formula, one from the Materials Project in space group Pnma."]}, "run_times": {"this_property": ["r²SCAN DFPT Γ-point phonons, permittivity and Born charges with their ground state (10 atoms, 4×4×4 k-mesh, further k-points of its own for the field's response): 28 s on 16 vCPUs (Intel Xeon)."]}}